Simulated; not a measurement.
{"formula": "Ti6GaSb", "space_group": "Pm-3", "property": "a calculation that gave no result", "of": {"calculation": "magnetocrystalline anisotropy", "settings": {"functional": "r2SCAN", "self-consistent": false}}, "method": {"name": "magnetocrystalline anisotropy, for the crystal as relaxed in r²SCAN", "program": "dft"}, "notes": ["The remaining notes are on the crystal's structure and ground state.", "r²SCAN can give a metal moments that are too large, or that the real one lacks, and can choose the wrong order."], "caution": "The crystal's structure or ground state is in some doubt; see the notes after the results.", "structure": {"cell": {"a": 5.147}, "sites": [["Ti", "6f", 0.2444, 0, 0.5], ["Ga", "1a", 0, 0, 0], ["Sb", "1b", 0.5, 0.5, 0.5]], "relaxed_in": "r²SCAN", "starting_structure": "a calculated one from the Open Quantum Materials Database"}, "ground_state": {"method": "r²SCAN", "program": "dft", "energy_above_hull_meV_per_atom": 18, "magnetic_order": "antiferromagnetic"}, "notes_on_the_results": {"notes": ["The anisotropy is not settled, since the spins' response to spin–orbit coupling could not be solved.", "The remaining notes are on the crystal's structure and ground state.", "In its magnetic order, a distortion strains the crystal by up to 0.4%, which is averaged out in the structure that is given."]}, "run_times": {"this_calculation": ["r²SCAN single point with force-theorem magnetic anisotropy, stopped by an error (16 atoms, 175 k-points, spin-polarised): 54 s on 16 vCPUs (AMD EPYC)."]}}